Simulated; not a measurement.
{"formula": "AuRhS2", "space_group": "R-3m", "property": "surface energy and band edges", "of": {"face": "(0 1 -1 5)", "terminations": ["S, with Rh at 0.12 Å beneath it as cut", "Au, with S at 1.11 Å beneath it as cut"]}, "method": {"name": "r²SCAN on a slab", "program": "dft"}, "notes": ["The cut breaks 6.5 Rh–S (2.37 Å) and 3.3 Au–S (2.30 Å) bonds per nm², for the two new faces together.", "The slab's two sides differ, so its energy and stress are their means, and any pair of numbers is in the order of the terminations.", "The slab is bare and stoichiometric. A learned potential (PET-OMat) chose its cut.", "The values leave out spin–orbit coupling."], "caution": "Some of these results are doubtful; see the notes after them.", "structure": {"cell": {"a": 3.548, "c": 20.897}, "sites": [["Au", "3a", 0, 0, 0], ["Rh", "3b", 0, 0, 0.5], ["S", "6c", 0, 0, 0.1099]], "relaxed_in": "r²SCAN", "starting_structure": "a calculated one from the Open Quantum Materials Database", "slab": {"atoms": 36, "thickness_A": 22.3, "surface_cell": {"a": 3.55, "b": 8.83, "gamma": 78.4}}}, "values": {"mean_surface_energy_J_per_m2": null, "ionisation_energy_eV": null, "electron_affinity_eV": null}, "ground_state": {"method": "r²SCAN", "program": "dft", "energy_above_hull_meV_per_atom": 0, "magnetic_order": "none"}, "notes_on_the_results": {"notes": ["As cut, the slab has an electric field inside, from a polar cut or from charge that passes between its sides, and it wasn't relaxed. Another termination of this face needn't have one. Such a field tilts a slab's levels, and makes its energy depend on its thickness. So its figures are unreliable, and none is given as a value.", "The remaining notes are on the crystal's structure and ground state.", "At its size, the gap in r²SCAN is typically 20 to 40% too narrow, by our tests, and can be under half the real one."], "on_the_method": {"known_error": "None applies, since it gives no value."}}, "run_times": {"this_property": ["The learned potential PET-OMat, first guess at the structure, which DFT may not use (4 atoms): 8 s on 4 vCPUs (Intel Xeon).", "The learned potential PET-OMat, screening and relaxations of candidate slabs, 3 runs (at most 128 atoms): from 27 s (1 face) to 3.0 min (12 faces) on 16 vCPUs, summing to 4.4 min.", "r²SCAN relaxation in a fixed cell, 6 runs (cell with vacuum): from 12 s (20 atoms, 15 k-points, 6 steps) to 79 s (72 atoms, 12 k-points, 5 steps) on 16 vCPUs (AMD EPYC), summing to 3.3 min.", "r²SCAN single point, 8 runs: from 8 s (4 atoms, 180 k-points) to 64 s (4 atoms, 3,024 k-points) on 4 vCPUs (AMD EPYC), summing to 3.0 min.", "r²SCAN single point, 8 runs (cell with vacuum): from 14 s (28 atoms, 20 k-points) to 2.5 min (36 atoms, 112 k-points) on 16 vCPUs (AMD EPYC), summing to 5.8 min.", "r²SCAN single point with band energies, 3 runs (cell with vacuum): from 27 s (28 atoms, 32 k-points, bands at 28 k-points) to 1.8 min (72 atoms, 16 k-points, bands at 20 k-points) on 16 vCPUs (AMD EPYC), summing to 2.9 min.", "r²SCAN single point with band energies, 2 runs (4 atoms, bands at 1 k-point): 4 s (100 k-points) and 5 s (256 k-points) on 4 vCPUs (AMD EPYC).", "HSE06 single point with band energies (4 atoms, 256 k-points, bands at 4 k-points): 20 s on 16 vCPUs (AMD EPYC).", "HSE06 single point, 3 runs (cell with vacuum): from 35 s (20 atoms, 15 k-points) to 2.6 min (48 atoms, 6 k-points) on 16 vCPUs (AMD EPYC), summing to 3.8 min.", "Together these used 5.7 vCPU-hours.", "These runs were for 4 cuts of its faces together."]}}